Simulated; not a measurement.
{"formula": "BeSnP2", "space_group": "I-42d", "property": "point defect", "of": {"defect": "Pr on Sn's site"}, "method": {"name": "HSE06 supercell at one k-point, with the atoms held where r²SCAN left them after a search in PBEsol, and corrected for its size, with the 4f electrons of Pr held in the core, as many as Pr³⁺ has", "program": "VASP 6.6.1, with our DFT code for the band gap and the permittivities, and pydefect 0.10.1 for the correction", "known_error": "This sort of defect wasn't checked systematically, but donors' levels deeper than 0.1 eV were 0.3 eV from measured ones on average, and anion vacancies' 0.5 eV; any level at which the 4f shell of Pr gains or loses an electron is missing, and so is any charge that needs one."}, "notes": ["Charges from +1 to −1 were calculated, in a supercell of 48 atoms whose images lie 10.1 Å apart. There, at one mean-value k-point, away from Γ, VASP relaxed nine defect structures with PBEsol, and then, with r²SCAN, the best at each charge that the defect held. A relaxation stops, often at its first step in the second functional, once it is predicted to gain under 4 meV more in the first or 8 meV in the second, and that gain is counted. One that runs out of steps may have up to 50 meV left. The size correction (after Kumagai and Oba) uses a static permittivity of 11.7 to 11.8 by axis.", "The 4f electrons of Pr are held in the core, so any band edge, level or trapping that they would bring is left out.", "Only the nearest neighbours are listed, so longer bonds may be left out.", "The remaining notes are on the crystal's structure and ground state.", "The gap in r²SCAN is typically 20 to 30% too narrow, by our tests."], "structure": {"cell": {"a": 5.408, "c": 10.874}, "sites": [["Be", "4a", 0, 0, 0], ["Sn", "4b", 0, 0, 0.5], ["P", "8d", 0.1986, 0.25, 0.125]], "relaxed_in": "r²SCAN", "starting_structure": "a calculated one from the Materials Project"}, "values": {"host_band_gap_eV": 1.64, "stable_charges": [0, -1], "transition_levels": [{"charges": "0/-1", "above_valence_band_eV": 0.16, "below_conduction_band_eV": 1.48}]}, "ground_state": {"method": "r²SCAN", "program": "our DFT code", "energy_above_hull_meV_per_atom": 5, "magnetic_order": "none"}, "notes_on_the_results": {"notes": ["VASP then ran HSE06 on three of the defect's structures and on the perfect cell, with the atoms held. Those are the states that were stable in r²SCAN or might become so, and the hybrid hasn't tested any other charge. The valence-band top is the perfect cell's highest level, moved by r²SCAN's step from its k-point to the true top, and the gap of 1.6 eV is HSE06's by our DFT code. These values leave out spin–orbit coupling, which narrows the ground state's gap by 0.03 eV.", "As the Fermi level rises through the gap, the defect's charge goes from 0 to −1. (0/−1) lies 0.16 eV above the valence-band top and 1.48 eV below the conduction-band bottom. No positive state was found to be stable in the gap (though the crossing (+1/0) lies only 0.01 eV inside the valence band).", "Counting from the valence-band top, the study from r²SCAN's energies, in the same gap, has (+1/0) at 0.07 eV; (0/−1) at 0.30 eV. Not all of that study's levels are settled.", "At a charge of −1, it has 4 P at 2.77 Å, where Sn had 4 P at 2.52 Å. At a charge of 0, with one unpaired electron and 58% of the atoms' spin on two P and one Pr, it has 4 P at 2.76 to 2.81 Å, where Sn had 4 P at 2.52 Å, and lies 0.4 Å off the site."]}, "run_times": {"this_property": ["Our DFT code, r²SCAN single point (8 atoms, 75 k-points): 6 s on 4 vCPUs (Intel Xeon Platinum 8488C).", "Our DFT code, HSE06 single point with band energies (8 atoms, 5×5×5 k-mesh, bands at 3 k-points): 62 s on 16 vCPUs (AMD EPYC).", "Our DFT code, r²SCAN single point with band energies (8 atoms, 147 k-points, bands at 4 k-points): 7 s on 4 vCPUs (AMD EPYC).", "Our DFT code, r²SCAN DFPT Γ-point phonons, permittivity and Born charges with their ground state (8 atoms, 147 k-points, 8×8×8 k-mesh for the density and further k-points of its own for the field's response): 29 s on 16 vCPUs (AMD EPYC).", "pydefect, finite-size charge corrections, 10 runs: 2 to 3 s each on 4 vCPUs, summing to 21 s.", "Its runs, timed or not, include those on the perfect crystal, and the semilocal search for the defect's structures."]}}